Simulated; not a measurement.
{"formula": "LiPa5S8", "space_group": "C2", "property": "electric field gradients and quadrupole couplings", "method": {"name": "r²SCAN", "program": "dft", "known_error": "In our tests on 74 crystals, none a known magnet or with a U, 83 quadrupole couplings lay typically 10% from the measured ones, but small ones can be far off, and in four salts with nearly degenerate d orbitals Fe's Mössbauer splittings were mostly 1.6 to 3 times too large."}, "notes": ["The gradients are for atoms at rest. Vzz is the tensor's principal value of largest size. A coupling is the size of eQVzz/h, for the isotope's tabulated quadrupole moment Q (Stone, IAEA, INDC(NDS)-0833, 2021). A site's number counts its element's sites in the structure's order.", "Spin–orbit coupling is left out, which can move the gradients at and beside Pa. In our tests it moved some heavy elements' by next to nothing, and Bi's in Bi₂Se₃ by over half.", "The gradients are those of the magnetic state, whose order, uneven filling of the orbitals or slight distortion can give a site a gradient or an asymmetry that the structure's symmetry forbids. Where it makes a site's atoms differ, the largest is given. An NQR line leaves out the hyperfine field of that order, which would split it.", "The remaining notes are on the crystal's structure and ground state.", "Few compounds of Pa have been made, so a missing competing phase is likelier than usual.", "A partly filled 5f shell has several states in r²SCAN, and a calculation can end in one that is up to 0.1 eV per atom above the lowest, with another gap and another ranking of the magnetic orders. An order of the 5f electrons can distort a crystal far more here than it really does: in our tests it strained a cubic one by 3.5%.", "r²SCAN puts the filled 5f levels of protactinium too high and the empty ones too low, which can close a gap.", "r²SCAN can give a metal moments that are too large, or that the real one lacks, and can choose the wrong order."], "caution": "Some of these results are doubtful; see the notes after them.", "structure": {"cell": {"a": 11.497, "b": 8.509, "c": 8.163, "beta": 134.59}, "sites": [["Li", "2a", 0, 0, 0], ["Pa", "2b", 0, 0.2373, 0.5], ["Pa", "4c", 0.1186, 0.6196, 0.8678], ["Pa", "4c", 0.25, 0.3504, 0.3739], ["S", "4c", 0.0689, 0.9452, 0.7534], ["S", "4c", 0.0829, 0.2982, 0.9019], ["S", "4c", 0.1815, 0.6722, 0.2619], ["S", "4c", 0.1856, 0.5257, 0.6144]], "relaxed_in": "r²SCAN", "starting_structure": "a calculated one from the Alexandria database"}, "values": {"sites": {"Li": {"Vzz_1e21_V_per_m2": 0.1, "asymmetry": 0.01, "Vzz_axis": "along b", "isotope": "7Li", "quadrupole_coupling_size_MHz": 0.1, "highest_NQR_line_MHz": 0.05}, "Pa1": {"Vzz_1e21_V_per_m2": null}, "Pa2": {"Vzz_1e21_V_per_m2": null}, "Pa3": {"Vzz_1e21_V_per_m2": null}, "S1": {"Vzz_1e21_V_per_m2": 1.63, "asymmetry": 0.66, "isotope": "33S", "quadrupole_coupling_size_MHz": 2.74, "highest_NQR_line_MHz": 1.47}, "S2": {"Vzz_1e21_V_per_m2": -1.3, "asymmetry": 0.38, "isotope": "33S", "quadrupole_coupling_size_MHz": 2.18, "highest_NQR_line_MHz": 1.12}, "S3": {"Vzz_1e21_V_per_m2": -1.13, "asymmetry": 0.83, "isotope": "33S", "quadrupole_coupling_size_MHz": 1.89, "highest_NQR_line_MHz": 1.05}, "S4": {"Vzz_1e21_V_per_m2": 1.74, "asymmetry": 0.72, "isotope": "33S", "quadrupole_coupling_size_MHz": 2.92, "highest_NQR_line_MHz": 1.58}}}, "ground_state": {"method": "r²SCAN", "program": "dft", "energy_above_hull_meV_per_atom": 71, "magnetic_order": "antiferromagnetic"}, "notes_on_the_results": {"notes": ["In 10²¹ V/m², Vzz comes out as +23.4 (asymmetry 0.16) at Pa1, −11.6 (asymmetry 0.96) at Pa2 and +13.7 (asymmetry 0.45) at Pa3. That isn't given as a value, since the f shell may be partly filled, and this calculation can't be relied on for which of its orbitals are filled.", "At S1, S2, S3 and S4, a coarser mesh of k-points may change the gradient by up to a quarter, or by 0.04 × 10²¹ V/m² where it is small.", "Where the asymmetry is near 1, Vzz's sign and axis say little.", "The remaining notes are on the crystal's structure and ground state.", "The crystal's relaxation began in space group I-4 with 14 atoms in the primitive cell, and didn't keep that symmetry.", "The ground state's moments on protactinium are the spins alone, without the orbital moments that spin–orbit coupling brings. The real moments on protactinium, and their order, may be quite different, or they may vanish.", "Spin–orbit coupling takes the ground state's density of states at the Fermi level from 0.61 to 0.97 per eV per atom. So large a change may come from a sharp peak, and is then unreliable."]}, "run_times": {"this_property": ["r²SCAN single point with electric field gradients, 2 runs (28 atoms, spin-polarised): 6.4 min (96 k-points) and 7.5 min (196 k-points) on 16 vCPUs (Intel Xeon)."]}}